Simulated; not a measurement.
{"formula": "Dy2ZnS4", "space_group": "Pnma", "property": "point defect", "of": {"defect": "interstitial Dy"}, "method": {"name": "HSE06 supercell at one k-point, with the atoms held where r²SCAN left them after a search in PBEsol, and corrected for its size, with the 4f electrons of Dy held in the core, as many as Dy³⁺ has", "program": "VASP 6.6.1, with our DFT code for the band gap and the permittivities, and pydefect 0.10.1 for the correction", "known_error": "This sort of defect wasn't checked systematically, but donors' levels deeper than 0.1 eV were 0.3 eV from measured ones on average, and anion vacancies' 0.5 eV; any level at which the 4f shell of Dy gains or loses an electron is missing, and so is any charge that needs one."}, "notes": ["Charges from +3 to −1 were calculated, in a supercell of 56 atoms whose images lie 10.1 Å apart. There, at one mean-value k-point, away from Γ, VASP relaxed twelve defect structures with PBEsol, and then, with r²SCAN, the best at each charge that the defect held. A relaxation stops, often at its first step in the second functional, once it is predicted to gain under 4 meV more in the first or 8 meV in the second, and that gain is counted. One that runs out of steps may have up to 50 meV left. The size correction (after Kumagai and Oba) uses a static permittivity of 12.2 to 14.8 by axis.", "Each charge's spin was chosen at a k-point that splits degenerate levels, and in PBEsol unless another came close there, so a higher one may be the true one. Only its likeliest places were calculated, so a lower one may have been missed. Only the nearest neighbours are listed, so longer bonds may be left out.", "The remaining notes are on the crystal's structure and ground state.", "Dy is calculated as trivalent, with its 4f electrons held in the core, so their moment and levels are left out. Its PAW file is pslibrary's, regenerated with an added f projector that was set by agreement with VASP.", "The gap in r²SCAN is usually too narrow, but the 4f levels that are left out, above all Pr's and Tb's, can really lie inside a wide gap, and make the real one narrower still."], "caution": "Some of these results are doubtful; see the notes after them.", "structure": {"cell": {"a": 13.49, "b": 7.879, "c": 6.301}, "sites": [["Dy", "4a", 0, 0, 0], ["Dy", "4c", 0.2336, 0.25, 0.4939], ["Zn", "4c", 0.4081, 0.25, 0.911], ["S", "4c", 0.069, 0.25, 0.7419], ["S", "4c", 0.4098, 0.25, 0.2731], ["S", "8d", 0.1681, 0.5154, 0.2454]], "relaxed_in": "r²SCAN", "starting_structure": "a calculated one from the Materials Project"}, "values": {"host_band_gap_eV": 3.32, "stable_charges": [3, 2, 1, 0], "transition_levels": [{"charges": "+3/+2", "above_valence_band_eV": 2.14, "below_conduction_band_eV": 1.18}, {"charges": "+2/+1", "above_valence_band_eV": 2.6, "below_conduction_band_eV": 0.72}, {"charges": "+1/0", "above_valence_band_eV": null, "below_conduction_band_eV": null}]}, "ground_state": {"method": "r²SCAN", "program": "our DFT code", "energy_above_hull_meV_per_atom": 19, "magnetic_order_without_4f_moments": "none"}, "notes_on_the_results": {"notes": ["VASP then ran HSE06 on five of the defect's structures and on the perfect cell, with the atoms held. Those are the states that were stable in r²SCAN or might become so, and the hybrid hasn't tested any other charge. The valence-band top is the perfect cell's highest level, moved by r²SCAN's step from its k-point to the true top, and the gap of 3.3 eV is HSE06's by our DFT code. The 4f electrons of Dy are held in the core, so any band edge, level or trapping that they would bring is left out.", "A carrier is widely spread in the hybrid. In so small a cell its exchange with itself and the size correction then make its level too deep, so that isn't settled.", "As the Fermi level rises through the gap, the defect's charge goes from +3 to +2, then +1, then 0. (+3/+2) lies 2.14 eV above the valence-band top and 1.18 eV below the conduction-band bottom. (+2/+1) lies 2.60 eV above the valence-band top and 0.72 eV below the conduction-band bottom. (+1/0) isn't settled, and came out 3.23 eV above the valence-band top and 0.09 eV below the conduction-band bottom. No negative state was found to be stable in the gap (though the crossing (0/−1) lies only 0.11 eV inside the conduction band).", "Counting from the valence-band top, the study from r²SCAN's energies, in the same gap, has (+3/+2) at 2.12 eV; (+2/+1) at 2.56 eV; (+1/0) not settled.", "At a charge of +3, it has 6 S at 2.65 to 2.84 Å and 1 Zn at 2.93 Å. At a charge of +2, with one unpaired electron and 77% of the atoms' spin on three Dy, it has 6 S at 2.69 to 2.87 Å and 1 Zn at 2.92 Å. At a charge of +1, it has 6 S at 2.70 to 2.88 Å and 1 Zn at 2.90 Å. At a charge of 0, with one unpaired electron, it has 6 S at 2.70 to 2.88 Å and 1 Zn at 2.86 Å.", "At a charge of 0 a carrier has a wide orbital, which in so small a cell gains up to 0.10 eV too much by exchange with itself, so it may be bound that much less.", "HSE06 often makes so wide a gap too narrow, by a few tenths of an eV or, in the widest, by over 2 eV, so levels may lie further from one edge or both than is given, and one just inside the true gap may be missed.", "The remaining notes are on the crystal's structure and ground state.", "Learned potentials relaxed some other structures of this formula and put them higher, and DFT didn't calculate them, so one may still be lower."]}, "run_times": {"this_property": ["Our DFT code, r²SCAN single point (28 atoms, 18 k-points): 33 s on 4 vCPUs (Intel Xeon).", "Our DFT code, HSE06 single point (28 atoms, 18 k-points): 2.7 min on 32 vCPUs (Intel Xeon).", "Our DFT code, r²SCAN single point with band energies (28 atoms, 32 k-points, bands at 4 k-points): 10 s on 16 vCPUs (AMD EPYC).", "Our DFT code, r²SCAN DFPT Γ-point phonons, permittivity and Born charges with their ground state (28 atoms, 24 k-points, 192-point k-mesh for the field's response in a reduced basis): 13 min on 16 vCPUs (AMD EPYC).", "pydefect, finite-size charge corrections, 19 runs: 2 to 4 s each on 4 vCPUs (AMD EPYC), summing to 54 s.", "Its runs, timed or not, include those on the perfect crystal, and the semilocal search for the defect's structures."]}}